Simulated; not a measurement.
{"formula": "RbLiBr2", "space_group": "Cmcm", "property": "spin–orbit splittings at the band edges", "method": {"name": "r²SCAN with spin–orbit coupling", "program": "dft", "known_error": "In our tests on 11 semiconductors with no atom heavier than tellurium, r²SCAN's split-off energies were typically 5% under the measured ones (in Carrier and Wei, arXiv:cond-mat/0403409), while its gaps are usually too narrow, and its spin splittings have had only one test against measurement (Sakano et al., arXiv:1205.3005)."}, "notes": ["The bands, and so the gap, were made self-consistent with spin–orbit coupling, with no atom moved.", "The crystal has an inversion, which with time reversal keeps every level twofold, so no band's spins are split.", "The remaining notes are on the crystal's structure and ground state.", "The gap of a halide in r²SCAN+rVV10 is typically 25 to 35% too narrow, by our tests."], "structure": {"cell": {"a": 4.334, "b": 15.041, "c": 7.524}, "sites": [["Rb", "4c", 0, 0.3733, 0.25], ["Li", "4c", 0, 0.1083, 0.25], ["Br", "4a", 0, 0, 0], ["Br", "4c", 0, 0.6962, 0.25]], "relaxed_in": "r²SCAN+rVV10", "starting_structure": "a measured one from the Crystallography Open Database"}, "values": {"r²SCAN_gap_without_the_coupling_eV": 5.07, "r²SCAN_gap_with_the_coupling_eV": 4.98, "valence_top_at": "Γ", "conduction_bottom_at": "Γ", "valence_spin_splitting_meV": 0, "valence_spin_splitting_coefficient_α_eV_Å": 0, "conduction_spin_splitting_meV": 0, "conduction_spin_splitting_coefficient_α_eV_Å": 0}, "ground_state": {"method": "r²SCAN+rVV10", "program": "dft", "energy_above_hull_meV_per_atom": 1, "magnetic_order": "none"}, "notes_on_the_results": {"notes": ["Without the coupling, neither edge is a threefold level that lies clear of the other bands, so no split-off energy is given."]}, "run_times": {"this_property": ["r²SCAN single point, 2 runs (8 atoms): 7 s (48 k-points) and 9 s (160 k-points) on 4 vCPUs (AMD EPYC).", "r²SCAN single point with band energies, 2 runs (8 atoms, 48 k-points): 7 s (bands at 4 k-points) and 12 s (bands at 71 k-points) on 4 vCPUs (AMD EPYC).", "r²SCAN+SOC single point with band energies (8 atoms, 48 k-points, with a search for the band edges over many further k-points): 7 s on 16 vCPUs (AMD EPYC).", "Together these used 4.2 vCPU-minutes."]}}